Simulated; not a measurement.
{"formula": "Pr5Sn3", "space_group": "I4/mcm", "property": "plasma frequency and Fermi velocity", "method": {"name": "r²SCAN", "program": "Our DFT code and BoltzTraP2 26.3.1", "known_error": "In our tests on 28 metals, its plasma frequencies missed the measured ones by 13% in the median and were mostly too high, most of all in the magnets Fe and FeSn, at 1.7 and 2.6 times the measured."}, "notes": ["BoltzTraP2 interpolated the bands from 780 irreducible k-points. The sums over the Fermi surface are at 300 K, without spin–orbit coupling. The plasma frequency is Drude's, unscreened. All electrons are taken to have one mean free path λ, which isn't calculated. Correlations that make electrons heavier are left out.", "These are the figures of the magnetic order that is given, and can change much with that order.", "The remaining notes are on the crystal's structure and ground state.", "Pr is calculated as trivalent, with its 4f electrons held in the core, so their moment and levels are left out. Its PAW file is pslibrary's, regenerated with an added f projector that was set by agreement with VASP.", "The ground state's values with spin–orbit coupling are our DFT code's without it, plus the changes that VASP finds in r²SCAN, since our DFT code can't add it with our PAW files that hold 4f electrons in the core.", "r²SCAN can give a metal moments that are too large, or that the real one lacks, and can choose the wrong order."], "values": {"plasma_frequency_eV": 1.93, "rms_fermi_velocity_1e5_m_per_s": 2.35, "resistivity_times_mean_free_path_1e-16_ohm_m2": 37.7, "lowest_plasma_frequency_eV": 1.36, "highest_plasma_frequency_eV": 2.73, "resistivity_times_mean_free_path_along_best_axis_1e-16_ohm_m2": 22.1, "resistivity_times_mean_free_path_along_worst_axis_1e-16_ohm_m2": 58.4, "spin_polarisation_of_current_percent": 10}, "structure": {"cell": {"a": 12.631, "c": 6.399}, "sites": [["Pr", "4b", 0, 0.5, 0.25], ["Pr", "16k", 0.0826, 0.2154, 0], ["Sn", "4a", 0, 0, 0.25], ["Sn", "8h", 0.1602, 0.6602, 0]], "relaxed_in": "r²SCAN", "starting_structure": "a calculated one from the Materials Project"}, "ground_state": {"method": "r²SCAN", "program": "our DFT code", "energy_above_hull_meV_per_atom": 0, "magnetic_order_without_4f_moments": "ferromagnetic"}, "notes_on_the_results": {"notes": ["The plasma frequency is 1.36 eV in the ab plane and 2.73 along c, with a root mean square of 1.93.", "The resistivity times λ is 58.4 × 10⁻¹⁶ Ω m² in the ab plane and 22.1 along c, with a harmonic mean of 37.7.", "The mean plasma frequency is 1.43 eV for the majority spin and 1.30 eV for the minority spin, which add in squares. In these sums the two spins have 0.60 and 0.22 states per eV and atom, with root-mean-square velocities of 2.03 and 3.07 × 10⁵ m/s. With one relaxation time, the current's spin polarisation is 10%, in favour of the majority spin."]}, "run_times": {"this_property": ["Our DFT code, r²SCAN single point with band energies, 8 runs (16 atoms, 180 k-points, spin-polarised): from 31 s (bands at 26 k-points) to 2.1 min (bands at 357 k-points) on 16 vCPUs (AMD EPYC), summing to 12 min.", "BoltzTraP2, band interpolation and Boltzmann transport, 4 runs (16 atoms): from 3 s (15 bands, 26 irreducible k-points) to 11 s (17 bands, 780 irreducible k-points) on 4 vCPUs (AMD EPYC), summing to 23 s.", "Together these used 3.2 vCPU-hours."]}}